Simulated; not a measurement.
{"formula": "Ce2Ru2Al", "space_group": "Cmce", "property": "a calculation that gave no result", "of": {"calculation": "magnetocrystalline anisotropy", "settings": {"functional": "r2SCAN", "self-consistent": false}}, "method": {"name": "magnetocrystalline anisotropy, for the crystal as relaxed in r²SCAN", "program": "dft"}, "notes": ["The remaining notes are on the crystal's structure and ground state.", "r²SCAN leaves the 4f electron of trivalent Ce at the Fermi level, which can make an insulator a metal. A partly filled 4f shell has several states in r²SCAN, and a calculation can end in one that is up to 0.1 eV per atom above the lowest."], "caution": "The crystal's structure or ground state is in some doubt; see the notes after the results.", "structure": {"cell": {"a": 5.882, "b": 10.481, "c": 6.644}, "sites": [["Ce", "8f", 0, 0.1583, 0.4292], ["Ru", "8e", 0.25, 0.378, 0.25], ["Al", "4a", 0, 0, 0]], "relaxed_in": "r²SCAN", "starting_structure": "a calculated one from the Materials Project"}, "ground_state": {"method": "r²SCAN", "program": "dft", "energy_above_hull_meV_per_atom": 67, "magnetic_order": "ferromagnetic", "kind_of_order_is_decided_in_this_method": false}, "notes_on_the_results": {"notes": ["The anisotropy is not settled, since the spins' response to spin–orbit coupling could not be solved.", "The remaining notes are on the crystal's structure and ground state.", "The magnetic order is undecided, since the lowest states are too close to rank with confidence. DFT often gives a metal weak moments that the real one lacks, so this one's may not be real."]}, "run_times": {"this_calculation": ["r²SCAN single point with force-theorem magnetic anisotropy, stopped by an error (10 atoms, 300 k-points, spin-polarised): 2.2 min on 16 vCPUs (AMD EPYC)."]}}